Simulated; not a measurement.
{"formula": "TiSi2", "space_group": "P6_222", "property": "relaxed structure and formation energy", "method": {"name": "r²SCAN", "program": "dft", "known_error": "On alloys and other crystals with few anions or none in our tests, it missed measured formation enthalpies by 0.05 eV per atom and volumes by 1.5% on average. Its competing phases and elements may have used any of our builds. Put on one zero, their energies agreed within 0.13 meV per atom in nine of ten, but about one magnetic run in fifty ended in another state."}, "notes": ["A learned potential took the relaxation's first steps, and DFT finished it. No distortion of lower symmetry was looked for, except any that an order of spins or orbitals brings, so the crystal may be unstable against one.", "The hull is built from a list of measured and predicted phases of these elements, in the same method. Most of those were relaxed by a learned potential and then loosely by DFT, which in a few left the potential's cell as it was.", "In our tests the cohesive energies of 22 transition metals missed by 0.4 eV per atom on average, and a compound carries its elements' errors in proportion.", "The states at the Fermi level are averaged over about 0.1 eV.", "The formation energy is relative to ω-Ti (lower in r²SCAN than its usual form) and diamond Si."], "values": {"formation_energy_eV_per_atom": -0.509, "energy_above_hull_meV_per_atom": 38, "cohesive_energy_eV_per_atom": 5.18, "band_gap_eV": 0.0, "states_at_fermi_level_per_eV_per_atom": 0.39, "unenhanced_sommerfeld_coefficient_mJ_per_K2_per_mol_of_atoms": 0.92, "density_g_per_cm3": 4.12, "volume_Å3_per_atom": 13.98, "magnetic_order": "none", "dimensions_of_bonding": 3, "is_polar": false, "nearest_neighbours_Å": {"Si–Si": 2.55, "Ti–Si": 2.58}, "neighbours": {"Ti": "10 Si (4 at 2.58, 4 at 2.70 and 2 at 2.76 Å) and 4 Ti at 3.21 Å", "Si": "5 Si (2 at 2.55, 1 at 2.63 and 2 at 2.76 Å) and 5 Ti (2 at 2.58, 2 at 2.70 and 1 at 2.76 Å)"}, "lowest_mixture_of_other_formulas": [{"formula": "TiSi", "space_group": "Pnma", "share_of_atoms": 0.667, "formation_energy_eV_per_atom": -0.796, "structure_is_from": "the Materials Project"}, {"formula": "Si", "share_of_atoms": 0.333}], "energy_above_that_mixture_meV_per_atom": 22}, "measured": ["Measured on TiSi2 (face-centred orthorhombic, Fddd): Sommerfeld coefficient 1.12 mJ/(K²·mol of atoms) (single crystal, low-temperature heat capacity).", "Measured on TiSi2 (Fddd): Sommerfeld coefficient 1.12 mJ/(K² mol of atoms) (from 1.6 to 22 K, from the heat capacity, on a single crystal).", "Measured on TiSi2 (ε): band gap 0 eV (metallic, no gap).", "Measured on TiSi2 (face-centred orthorhombic, Fddd): band gap 0 eV (a metal, no gap).", "Measured on TiSi2 (orthorhombic, pseudo-tetragonal): density 3.85 g/cm³ (X-ray density).", "Measured on TiSi2 (Fddd): density 4 g/cm³ (300 K).", "Measured on TiSi2 (orthorhombic, Fddd): density 4.15 g/cm³ (theoretical density).", "Measured on TiSi2 (Fddd): formation enthalpy -170 kJ/mol, or -0.59 eV per atom (give or take 0.029, by high-temperature calorimetry).", "Measured on TiSi2 (Fddd): formation enthalpy -42.9 kcal/mol (298 K).", "Measured on TiSi2 (orthorhombic, Fddd): formation enthalpy -42.9 kcal/mol.", "Measured on TiSi2 (Fddd): volume 14.14 Å³/atom (diffraction)."], "structure": {"cell": {"a": 4.708, "c": 6.555}, "sites": [["Ti", "3c", 0.5, 0, 0], ["Si", "6i", 0.1615, 0.323, 0]], "relaxed_in": "r²SCAN", "before_relaxation": {"source": "a calculated one from the Materials Cloud three-dimensional crystals database, as copied in the data set Massive Atomic Diversity", "space_group": "P6_222", "cell": {"a": 4.687, "c": 6.539}, "sites": [["Ti", "3c", 0.5, 0, 0], ["Si", "6i", 0.1627, 0.3254, 0]]}}, "notes_on_the_results": {"notes": ["The crystal lies 38 meV per atom above another structure of this formula, one from the Materials Project in space group Cmcm. That structure has a formation energy of −0.547 eV per atom and 14.2 Å³ per atom, and is listed with 6 atoms in its primitive cell. On its own mesh of k-points, that structure's gap is zero in r²SCAN. The Materials Project or the COD lists a sample in that space group.", "Another structure of this formula, a measured one (COD 1532210) in space group Fddd, lies 15 meV per atom below the crystal.", "This formula's usual form at room temperature is the measured one in space group Fddd, though that isn't the lowest in this calculation.", "No lower state came from starting with parallel spins."]}, "run_times": {"relaxation_and_ground_state": ["r²SCAN single point, 5 runs (9 atoms): from 4 s (384 k-points, light settings) to 10 s (384 k-points, spin-polarised, light settings) on 4 vCPUs (AMD EPYC), summing to 35 s.", "r²SCAN relaxation, 2 runs (9 atoms): 9 s (384 k-points, 6 steps) and 16 s (968 k-points, 4 steps) on 4 vCPUs.", "r²SCAN single point with band energies (9 atoms, 486 k-points, bands at 152 k-points): 19 s on 4 vCPUs (Intel Xeon Platinum 8488C).", "Together these used 5.3 vCPU-minutes."]}}